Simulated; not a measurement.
{"formula": "LiMnAlF6", "space_group": "P-31c", "property": "band gap", "method": {"name": "HSE06, without phonons or spin–orbit coupling", "program": "dft"}, "notes": ["Excitations within a partly filled d shell can absorb light far below this gap.", "The remaining notes are on the crystal's structure and ground state.", "r²SCAN+U can choose the wrong magnetic order, or give one to a crystal that really has none."], "caution": "The crystal's structure or ground state is in some doubt; see the notes after the results.", "values": {"band_gap_eV": 6.79, "gap_type": "direct", "valence_top_at": "Γ", "conduction_bottom_at": "Γ", "least_direct_gap_eV": 6.79, "sizes_of_the_largest_moments_within_atomic_spheres_μB": {"Mn": 4.33}}, "structure": {"cell": {"a": 4.921, "c": 9.101}, "sites": [["Li", "2c", "1/3", "2/3", 0.25], ["Mn", "2b", 0, 0, 0], ["Al", "2d", "2/3", "1/3", 0.25], ["F", "12i", 0.0274, 0.366, 0.6379]], "relaxed_in": "r²SCAN+U (U = 1.7 eV on Mn)", "starting_structure": "a calculated one from the Alexandria database"}, "ground_state": {"method": "r²SCAN+U", "program": "dft", "energy_above_hull_meV_per_atom": 0, "band_gap_eV": 5.61, "magnetic_order": "antiferromagnetic", "kind_of_order_is_decided_in_this_method": false}, "notes_on_the_results": {"notes": ["The remaining notes are on the crystal's structure and ground state.", "The magnetic order is undecided, since the lowest states are too close to rank with confidence.", "The gap depends on the order: in r²SCAN+U and on the same k-points, another state, with a net moment of 5.0 μB per formula unit, has a gap that is 0.49 eV narrower."], "on_the_method": {"known_error": "We have no test on such salts of divalent manganese, and in our tests on ten ionic halides without moments, to which it gave 4 to 6 eV, HSE06 was 1.1 to 2.6 eV narrower than the measured band gap."}}, "run_times": {"this_property": ["HSE06 single point with band energies (18 atoms, 32 k-points, bands at 1 k-point, spin-polarised): 19 s on 16 vCPUs (AMD EPYC)."]}}